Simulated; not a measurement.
{"formula": "GdBi2O4F", "space_group": "P4/mmm", "property": "effective masses", "method": {"name": "r²SCAN without spin–orbit coupling or phonons, as the bare bands' conductivity masses, averaged over each edge's carriers at 300 K", "program": "The DFT code and BoltzTraP2 26.3.1", "known_error": "We have no test on magnets, whose masses depend strongly on the functional."}, "notes": ["A carrier's mass is the harmonic mean over directions.", "The distance to the next band is the least at one k-point, among the states within 0.1 eV of the edge.", "Spin–orbit coupling on its heavy atoms can change the masses markedly.", "The moments are held in their order, which a real crystal may have lost at 300 K. Another order, even of nearly the same energy, can halve or double a heavy mass.", "Values are capped at 50 mₑ. A heavier mass is only rough, and the interpolation's noise can make it far too light.", "The remaining notes are on the crystal's structure and ground state.", "The gap in r²SCAN is typically 20 to 30% too narrow, by our tests.", "With spin–orbit coupling a gap in r²SCAN is usually too narrow, so it needn't be nearer the real one than the gap without.", "r²SCAN can choose the wrong magnetic order, or give one to a crystal that really has none."], "caution": "Some of these results are doubtful; see the notes after them.", "values": {"electron_mass_mₑ": 0.3, "electron_masses_by_direction_mₑ": {"in the ab plane": 0.26, "along c": 0.39}, "electron_density_of_states_mass_mₑ": 0.29, "effective_density_of_conduction_states_at_300_K_per_cm3": 4e+18, "distance_to_the_next_conduction_band_of_its_spin_eV": 3.02, "hole_mass_mₑ": 1.1, "hole_masses_by_direction_mₑ": {"in the ab plane": 0.77, "along c": "over 50"}, "hole_density_of_states_mass_mₑ": 2.4, "effective_density_of_valence_states_at_300_K_per_cm3": 9.2e+19, "distance_to_the_next_valence_band_of_its_spin_eV": 0.17}, "structure": {"cell": {"a": 3.827, "c": 8.59}, "sites": [["Gd", "1a", 0, 0, 0], ["Bi", "2h", 0.5, 0.5, 0.2962], ["O", "4i", 0, 0.5, 0.1662], ["F", "1b", 0, 0, 0.5]], "relaxed_in": "r²SCAN", "starting_structure": "a calculated one from the Open Quantum Materials Database"}, "ground_state": {"method": "r²SCAN", "program": "dft", "energy_above_hull_meV_per_atom": 40, "magnetic_order": "antiferromagnetic"}, "notes_on_the_results": {"notes": ["Holes: 0.77 mₑ in the ab plane and 76 along c, with a harmonic mean of 1.15. Their density-of-states mass, with all bands and valleys, is 2.38 mₑ. At the edge's own wavevector, the next band of its spin lies 0.31 eV lower. Among the states within 0.1 eV of the edge, that vertical distance falls to about 0.17 eV.", "HSE06 puts a band edge in another valley, so the masses may differ from these.", "The magnetic cell is twice as large as the crystal's primitive cell. That folds the bands, so the next band can be the same one, brought from another wavevector."]}, "run_times": {"this_property": ["r²SCAN single point with band energies, 6 runs (16 atoms, 147 k-points, spin-polarised): from 15 s (bands at 30 k-points) to 78 s (bands at 320 k-points) on 16 vCPUs (Intel Xeon), summing to 4.4 min.", "r²SCAN single point with band energies (16 atoms, 147 k-points, bands at 1 k-point, spin-polarised): 25 s on 4 vCPUs (Intel Xeon).", "BoltzTraP2, band interpolation and Boltzmann transport (16 atoms, 6 bands, 478 irreducible k-points): 12 s on 4 vCPUs (AMD EPYC).", "Together these used 72 vCPU-minutes."]}}